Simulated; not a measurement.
{"formula": "SrBe3O4", "space_group": "P-62c", "property": "relaxed structure and formation energy", "method": {"name": "r²SCAN", "program": "dft", "known_error": "On oxides and halides in our tests, it missed measured formation enthalpies by 0.07 eV per atom and volumes by 1% on average. Its competing phases and elements may have used any of our builds. Put on one zero, their energies agreed within 0.13 meV per atom in nine of ten, but about one magnetic run in fifty ended in another state."}, "notes": ["A learned potential took the relaxation's first steps, and DFT finished it. No distortion of lower symmetry was looked for, except any that an order of spins or orbitals brings, so the crystal may be unstable against one.", "The hull is built from a list of measured and predicted phases of these elements, in the same method. Most of those were relaxed by a learned potential and then loosely by DFT, which in a few left the potential's cell as it was.", "A label such as Be1 counts that element's sites, in the structure's order.", "The formation energy is relative to fcc Sr (ferromagnetic in r²SCAN, unlike the real metal; the moments lower that metal by about 8 meV per Sr atom), hcp Be and O₂ molecules.", "Our list of phases has no other structure of this formula, so none was compared.", "The gap in r²SCAN is typically 20 to 30% too narrow, by our tests."], "values": {"formation_energy_eV_per_atom": -2.989, "energy_above_hull_meV_per_atom": 0, "cohesive_energy_eV_per_atom": 6.06, "band_gap_eV": 4.65, "gap_is_direct": true, "least_direct_gap_eV": 4.65, "density_g_per_cm3": 3.65, "volume_Å3_per_atom": 10.16, "magnetic_order": "none", "dimensions_of_bonding": 3, "is_polar": false, "nearest_neighbours_Å": {"Be–O": 1.53, "Sr–O": 2.65}, "neighbours": {"Sr": "9 O (3 at 2.65 and 6 at 2.70 Å)", "Be1": "3 O at 1.53 Å [BeO₃ trigonal plane]", "Be2": "4 O (1 at 1.59 and 3 at 1.65 Å) [BeO₄ tetrahedron, angles 106 to 113°]", "O1": "2 Be at 1.59 Å (180° apart) and 3 Sr at 2.65 Å", "O2": "3 Be (1 at 1.53 and 2 at 1.65 Å) and 2 Sr at 2.70 Å"}, "shortest_distances_of_other_pairs_Å": {"Be–Be": 2.72, "Sr–Be": 2.86}, "lowest_mixture_of_other_formulas": [{"formula": "BeO", "space_group": "P6_3mc", "share_of_atoms": 0.583, "formation_energy_eV_per_atom": -2.978, "structure_is_from": "the Materials Project"}, {"formula": "Sr3Be2O5", "space_group": "P2_1/c", "share_of_atoms": 0.417, "formation_energy_eV_per_atom": -2.979, "structure_is_from": "OQMD"}], "energy_above_that_mixture_meV_per_atom": -10}, "measured": ["Measured at an unlisted temperature: a = 4.596 Å and c = 8.930 Å (Harris and Yakel, Acta Crystallographica B 25, 1647, 1969; COD 2106976). The relaxed volume is 0.5% smaller. In the measured cell, the relaxed fractional coordinates put every atom within 0.01 Å of its measured place.", "Measured: volume 10.21 Å³/atom (diffraction)."], "structure": {"cell": {"a": 4.587, "c": 8.917}, "sites": [["Sr", "2c", "1/3", "2/3", 0.25], ["Be", "2a", 0, 0, 0], ["Be", "4f", "1/3", "2/3", 0.5711], ["O", "2d", "2/3", "1/3", 0.25], ["O", "6g", 0.3344, 0, 0]], "relaxed_in": "r²SCAN", "before_relaxation": {"source": "a measured one from the Crystallography Open Database", "space_group": "P-62c", "cell": {"a": 4.596, "c": 8.93}, "sites": [["Sr", "2c", "1/3", "2/3", 0.25], ["Be", "2a", 0, 0, 0], ["Be", "4f", "1/3", "2/3", 0.5708], ["O", "2d", "2/3", "1/3", 0.25], ["O", "6g", 0.3337, 0, 0]]}}, "notes_on_the_results": {"notes": ["Through its 9 O, Sr shares faces with 2 Be, edges with 6 Be, and corners with 12 Sr and 6 Be. Through its 3 O, Be1 shares corners with 6 Sr and 6 Be (Be–O–Be 117°). Through its 4 O, Be2 shares a face with 1 Sr, edges with 3 Sr, and corners with 7 Be (Be–O–Be 117 to 180°).", "The relaxed crystal is itself among the listed phases, one from the Materials Project, and the Materials Project or the COD lists a sample in its space group.", "No moments survive from a start with parallel spins.", "The band gap is direct, at Γ."]}, "run_times": {"relaxation_and_ground_state": ["r²SCAN single point, 2 runs (16 atoms): 5 s (75 k-points, spin-polarised) and 9 s (320 k-points) on 4 vCPUs (AMD EPYC).", "r²SCAN relaxation (16 atoms, 75 k-points, 5 steps): 9 s on 4 vCPUs (AMD EPYC).", "r²SCAN single point with band energies, 2 runs (16 atoms, 75 k-points): 8 s (bands at 3 k-points) and 11 s (bands at 56 k-points) on 4 vCPUs (AMD EPYC).", "Together these used 2.8 vCPU-minutes."]}}